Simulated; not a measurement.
{"property": "adsorption energy", "adsorbate": "SiMe3(NHSiMe3)", "adsorbate_name": "hexamethyldisilazane", "adsorbate_formula": "C6H19NSi2", "surface": "bare amorphous InGaZnO₄", "series": ["Adsorption of trimethylsilyl compounds, Me3SiX, on bare amorphous InGaZnO₄, changing the group X"], "definition": "The energy of the slab with one adsorbate, less those of the relaxed clean slab and the free adsorbate, so that a negative one means binding. It has no zero-point, thermal or spin–orbit term.", "method": "Plane-wave PAW DFT, with a dipole correction and Gaussian smearing of 0.01 eV, extrapolated to none. r²SCAN+rVV10 relaxed the slabs at a cutoff of 570 eV with the Γ point. rev-vdW-DF2, RPBE-D3, HSE06-D3 and ωB97M-V are self-consistent single points on those structures, at 510 eV (570 for ωB97M-V). D3 is the dftd3 library's, with zero damping for RPBE and Becke–Johnson damping for HSE06. The free adsorbate is in a box, at Γ, relaxed from a conformer that the learned potential OrbMol chose. The DFT code's cutoffs are the middle of a smooth edge, and its single points have its search for lower electronic states. The slab's runs have no spin, and that with the adsorbate was tested for a magnetic state.", "slab": "The slab was cut from a glass that the learned potential PET-MAD-S 1.6 quenched from the melt, and that r²SCAN+rVV10 relaxed to zero stress. Its lower part is held, and carries three split water molecules. That potential placed the water, and annealed the slab, and r²SCAN+rVV10 then chose among several forms. Its cell has 51 O, 12 Zn, 12 In, 12 Ga and 6 H, and one adsorbate on one side, which is 0.86 per nm².", "search": "The learned potential PET-MAD with D3 and another learned potential proposed poses from 240 starts and 48 further moves. DFT took a few steps in 10 trials, and went on to relax 2. The search was for the whole molecule, and didn't look for its reactions, whose products may lie much lower. Starts were put in contact, so a barrier may lie between the gas and a structure here.", "known_errors": "Against 25 measured energies of small molecules on bare MgO, TiO₂ and ZnO, r²SCAN+rVV10 passed our check. It missed them by 0.12 eV on average (20% of their mean), always binding too strongly, and changes between like cases by 0.08 eV (23%). The other methods' errors in the energies were 9% in rev-vdW-DF2, 17% in RPBE-D3, 24% in HSE06-D3 and 19% in ωB97M-V. None of those adsorbates had Si, so this case counts as unchecked. In 76 adsorptions of molecules on silicon and, less often, its oxide and nitride, mostly weak ones, the mean differences from our values corrected to CCSD(T) were 8% (0.05 eV) for r²SCAN+rVV10, 10% for rev-vdW-DF2, 12% for ωB97M-V, 15% for RPBE-D3 and 17% for HSE06-D3. In 70 random cases, two searches that were at least as thorough as this one differed by over 0.05 eV in five (by up to 1.2 eV, or about 50%), and in a sixth only one of them found a minimum with the molecule whole. So a lower structure is missed in a few per cent or more. In 25 cases, 1.3 to 2 times the area moved the energy by 0.02 eV on average (1%), and 0.19 at most. In 27 cases on nine crystalline faces, a slab half as thick again moved it by 0.01 eV on average (1%) and 0.08 at most, but on rutile TiO₂(110) the thickness moved it by up to 0.3 eV (12%). ", "notes": ["This is one patch of 1.2 nm² of one glass, whose sites differ from each other and from other patches'."], "adsorption_energy_eV": {"r²SCAN+rVV10": -2.25, "rev-vdW-DF2": -1.89, "RPBE-D3": -2.11, "HSE06-D3": -2.36, "ωB97M-V": -2.28}, "agreement": "The 5 functionals agree on the sign. They span 0.47 eV, or 21% of r²SCAN+rVV10's value.", "in_r²SCAN+rVV10": {"geometry": {"about": "A bond here is a distance within 0.4 Å of the sum of two covalent radii, or 0.3 Å with H.", "binding": "Its N is bonded to 1 Ga of the surface. It donates 1 hydrogen bond. Within the slab 2 Zn–O and 2 Ga–O bonds opened and 2 Zn–O and 1 Ga–O bonds formed.", "bonds_to_the_surface": {"adsorbate N (which had bonds to 1 H and 2 Si) to surface Ga (which had bonds to 4 O)": {"ang": [1.99], "bond_index_ICOBI": [0.57]}}, "hydrogen_bonds_ang": [{"adsorbate N–H···O": 1.85}], "height_of_its_lowest_C_over_the_outermost_O_ang": -0.82, "its_most_changed_bonds_free_and_adsorbed_ang": {"Si–N": [[1.732, 1.838], [1.732, 1.826]], "N–H": [[1.01, 1.052]], "Si–C": [[1.871, 1.852], [1.871, 1.855], [1.869, 1.861], [1.871, 1.863]]}, "angles_free_and_adsorbed_deg": {"at its bonded N": [[114.5, 114.5, 131.0], [102.3, 107.3, 120.4]]}, "largest_move_in_the_slab_but_for_H_ang": {"O": 2.4}, "shortest_distance_to_its_periodic_images_ang": 3.74}, "parts_of_the_energy_eV": {"straining_the_slab": 1.0, "straining_the_adsorbate": 0.51, "between_its_periodic_images_without_the_slab": -0.01, "joining_the_two_in_those_shapes": -3.75}, "rVV10's_term_within_the_whole_eV": -0.79, "bader_charges_e": {"net_on_the_adsorbate's_atoms": 0.19, "at_its_closest_bonds_before_and_after": {"adsorbate N (which had bonds to 1 H and 2 Si)": [-1.99, -1.94], "surface Ga (which had bonds to 4 O)": [1.89, 1.88]}}, "dipole_of_the_free_adsorbate_debye": 0.47, "shift_of_the_vacuum_level_on_adsorption_eV": -1.11, "other_relaxed_structures": [{"binding": "Its N is bonded to 1 Zn of the surface. It donates 1 hydrogen bond.", "closest_bonds": ["adsorbate N (which had bonds to 1 H and 2 Si) to surface Zn (which had bonds to 3 O), 2.08 Å"], "energy_from_the_same_zero_eV": -1.95}], "structure": {"about": "In Å, from the slab's nearest atom, with z along the outward normal.", "cell_ang": [[10.829, 0.0, 0.0], [0.318, 10.751, 0.0], [0.0, 0.0, 35.0]], "adsorbate": ["Si -3.39 0.90 1.11", "C -3.59 0.53 2.93", "H -2.62 0.32 3.39", "H -3.98 1.43 3.41", "H -4.27 -0.29 3.17", "C -2.19 2.31 1.01", "H -1.18 2.02 1.33", "H -2.53 3.09 1.69", "H -2.16 2.76 0.01", "C -4.99 1.37 0.30", "H -5.75 0.58 0.36", "H -4.83 1.64 -0.75", "H -5.36 2.26 0.81", "C -2.14 -2.79 2.15", "Si -3.29 -2.26 0.78", "C -5.08 -2.23 1.29", "C -3.16 -3.42 -0.66", "N -2.70 -0.59 0.30", "H -1.10 -2.79 1.81", "H -2.38 -3.81 2.46", "H -2.22 -2.15 3.02", "H -5.27 -1.89 2.31", "H -5.67 -1.63 0.60", "H -5.44 -3.26 1.22", "H -3.47 -4.40 -0.28", "H -2.15 -3.52 -1.07", "H -3.84 -3.17 -1.48", "H -1.68 -0.53 0.55"], "nearest_atoms_of_the_slab": ["O 0.00 0.00 0.00", "Ga -2.20 -0.41 -1.62", "O -0.19 -4.54 -1.49", "O -6.34 -0.90 -1.46", "O -1.74 1.30 -1.94", "O -0.89 -1.61 -2.19", "O -5.27 -6.18 -0.74", "Zn -0.04 1.59 -0.95", "O -2.24 4.19 -2.21", "O -3.25 -1.05 -3.00", "Zn -7.39 -2.40 -1.44", "O -4.42 2.91 -3.24", "Ga -4.39 -6.24 -2.29", "Zn -7.32 0.66 -2.07", "O -4.78 -4.96 -3.56", "O -1.86 -3.86 -3.97", "Zn -5.11 -0.92 -2.92", "Ga 0.62 -1.24 -1.16", "In -6.90 4.27 -0.93", "O -7.49 2.57 -2.00", "Ga -0.80 -6.10 -2.11", "O 0.54 3.15 -1.71", "Ga -1.88 -2.01 -3.92", "O -6.26 0.70 -3.81", "O -5.83 -2.22 -4.23", "In -2.33 2.48 -3.52", "O 1.72 -2.56 -0.55", "Ga 1.49 -4.37 -0.91", "O -9.10 -0.29 -2.38"]}}, "orbital_levels_from_the_vacuum_eV": {"about": "A thin slab's edges differ from a thick crystal's, and may be those of either face. An empty level within 1.2 eV of the vacuum is left out.", "r²SCAN+rVV10": {"clean_slab_over_the_whole_zone": {"highest_filled": -7.22, "lowest_empty": -5.28}, "free_adsorbate": {"highest_filled": -5.75}, "with_the_adsorbate_on_the_mesh": {"highest_filled": -6.11, "lowest_empty": -4.14, "shares_of_those_on_the_adsorbate": [0.03, 0.02]}}, "HSE06": {"clean_slab_over_the_whole_zone": {"highest_filled": -8.01, "lowest_empty": -4.99}, "free_adsorbate": {"highest_filled": -6.41}, "with_the_adsorbate_on_the_mesh": {"highest_filled": -6.94, "lowest_empty": -3.85, "shares_of_those_on_the_adsorbate": [0.03, 0.02]}}}, "runs_below": "They are those on the slab with its adsorbate, and any that ran out of memory. The references' had like inputs, and are left out with their warnings. The first steps were stopped after six on purpose, which the DFT code can call a failure.", "run_times": ["run in the DFT code that needed more memory, 4 runs: 43 to 1,556 s each on 8 vCPUs (AMD EPYC, Intel Xeon).", "relaxations with a learned potential, and not DFT (121 atoms): 53 s on one shared H100.", "search for poses with the learned potential PET-MAD-S 1.6.0 and D3 (121 atoms): 1,352 s on 16 vCPUs (AMD EPYC).", "r²SCAN+rVV10 first steps from several poses in the DFT code, 3 runs (121 atoms): 161 to 386 s each on 8 vCPUs (AMD EPYC, Intel Xeon).", "r²SCAN+rVV10 relaxation, 2 runs (121 atoms): 54 to 225 s each on 8 vCPUs (AMD EPYC).", "r²SCAN+rVV10 single point, 2 runs (121 atoms): 124 to 256 s each on 16 vCPUs (Intel Xeon).", "rev-vdW-DF2 and RPBE single points (121 atoms): 192 s on 8 vCPUs (Intel Xeon).", "HSE06 single point (121 atoms): 399 s on 8 vCPUs (AMD EPYC).", "ωB97M-V single point (121 atoms): 652 s on 16 vCPUs (Intel Xeon)."]}